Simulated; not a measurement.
{"formula": "V2S", "space_group": "P4/nmm", "property": "relaxed structure and formation energy", "method": {"name": "r²SCAN+rVV10", "program": "dft", "known_error": "On layered crystals in our tests, it missed measured formation enthalpies by 0.08 eV per atom and volumes by 1.9% on average. Its competing phases and elements may have used any of our builds. Put on one zero, their energies agreed within 0.13 meV per atom in nine of ten, but about one magnetic run in fifty ended in another state."}, "notes": ["A learned potential took the relaxation's first steps, and DFT finished it. No distortion of lower symmetry was looked for, except any that an order of spins or orbitals brings, so the crystal may be unstable against one.", "The hull is built from a list of measured and predicted phases of these elements, in the same method. Most of those were relaxed by a learned potential and then loosely by DFT, which in a few left the potential's cell as it was.", "In our tests the cohesive energies of 22 transition metals missed by 0.4 eV per atom on average, and a compound carries its elements' errors in proportion.", "The states at the Fermi level are averaged over about 0.1 eV.", "A label such as V1 counts that element's sites, in the structure's order.", "The formation energy is relative to bcc V and orthorhombic S₈."], "caution": "Some of these results are doubtful; see the notes after them.", "values": {"formation_energy_eV_per_atom": -0.74, "energy_above_hull_meV_per_atom": 151, "cohesive_energy_eV_per_atom": 5.06, "band_gap_eV": 0.0, "states_at_fermi_level_per_eV_per_atom": 0.57, "unenhanced_sommerfeld_coefficient_mJ_per_K2_per_mol_of_atoms": 1.34, "density_g_per_cm3": 5.2, "volume_Å3_per_atom": 14.25, "magnetic_order": "antiferromagnetic", "kind_of_order_is_decided_in_this_method": false, "net_moment_μB_per_formula_unit": 0.0, "dimensions_of_bonding": 2, "is_polar": false, "nearest_neighbours_Å": {"V–S": 2.37}, "neighbours": {"V1": "1 S at 2.49 Å and 13 V at 2.57 to 3.08 Å", "V2": "4 S at 2.37 Å and 9 V (4 at 2.66, 1 at 2.90 and 4 at 3.08 Å)", "S": "5 V (4 at 2.37 and 1 at 2.49 Å)"}, "lowest_mixture_of_other_formulas": [{"formula": "VS", "space_group": "P6_3/mmc", "share_of_atoms": 0.667, "formation_energy_eV_per_atom": -1.338, "structure_is_from": "the Materials Project"}, {"formula": "V", "share_of_atoms": 0.333}], "energy_above_that_mixture_meV_per_atom": 151}, "structure": {"origin_choice": 2, "cell": {"a": 3.075, "c": 9.043}, "sites": [["V", "2c", 0.25, 0.25, 0.0757], ["V", "2c", 0.25, 0.25, 0.7545], ["S", "2c", 0.25, 0.25, 0.3511]], "relaxed_in": "r²SCAN+rVV10", "before_relaxation": {"source": "a guess, made by putting other elements into a structure that a learned potential had relaxed, and scaling its cell", "space_group": "P4/nmm", "origin_choice": 2, "cell": {"a": 3.092, "c": 9.765}, "sites": [["V", "2c", 0.25, 0.25, 0.0687], ["V", "2c", 0.25, 0.25, 0.783], ["S", "2c", 0.25, 0.25, 0.3359]]}}, "notes_on_the_results": {"notes": ["Through its 1 S, V1 shares corners with 4 V (V–S–V 66°). Through its 4 S, V2 shares edges with 4 V, and corners with 8 V (V–S–V 66 to 133°).", "The strongest bonds, judged by their lengths, form layers, and the shortest contact between those is S–S at 3.46 Å.", "Another structure of this formula, one built by analogy with a form of Ta₂S, in space group Pbcm, lies 81 meV per atom above the crystal.", "The magnetic order is undecided, since the lowest states are too close to rank with confidence. DFT often gives a metal weak moments that the real one lacks, so this one's may not be real."]}, "run_times": {"relaxation_and_ground_state": ["The learned potential PET-OMat, first guess at the structure, which DFT may not use (6 atoms): 8 s on 4 vCPUs (AMD EPYC).", "r²SCAN+rVV10 single point, 13 runs (6 atoms): from 4 s (128 k-points, spin-polarised) to 16 s (486 k-points, spin-polarised, light settings) on 4 vCPUs, summing to 2.0 min.", "r²SCAN+rVV10 single point, 11 runs (12 atoms, spin-polarised, light settings): from 6 s to 11 s (both of those: 243 k-points) on 16 vCPUs (AMD EPYC), summing to 95 s.", "r²SCAN+rVV10 relaxation, 11 runs: from 11 s (6 atoms, 1,024 k-points, 7 steps) to 64 s (6 atoms, 1,024 k-points, spin-polarised, 17 steps) on 16 vCPUs (AMD EPYC), summing to 4.7 min.", "r²SCAN+rVV10 relaxation, 2 runs (6 atoms, 432 k-points, 7 steps): 11 to 13 s each on 4 vCPUs (AMD EPYC).", "r²SCAN+rVV10 single point, 4 runs (6 atoms, 486 k-points, spin-polarised, light settings): 36 to 92 s each on 4 vCPUs, summing to 4.2 min.", "r²SCAN+rVV10 single point (12 atoms, 324 k-points, spin-polarised, light settings): 15 s on 16 vCPUs (AMD EPYC).", "r²SCAN+rVV10 single point with band energies (12 atoms, 512 k-points, bands at 162 k-points, spin-polarised): 21 s on 16 vCPUs (AMD EPYC).", "Together these used 2.3 vCPU-hours."]}}